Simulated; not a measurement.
{"material": "RuAl(110) on LiAlO₂(100) (γ-LiAlO₂ structure)", "family": "metal films on oxides and halides", "design": {"metal": "RuAl(110)", "substrate": "LiAlO2(100)"}, "interface": "RuAl(110) on LiAlO₂(100) (γ-LiAlO₂ structure)", "metal_structure": "caesium chloride", "model": "A clean film on a clean face, at 0 K. It is strained to a common cell with at least six of its atoms to a layer, and never to a smaller one or a multiple of that, even where the two lattices match, so it usually meets the face at many different sites. The work of adhesion is the work to part them, or twice the metal's surface energy if that is less. The contact angle follows from it by the Young–Dupré equation.", "method": "r²SCAN+rVV10 with PAW, in the DFT code. The learned potential PET-MAD searched for the face's reconstruction and the film's placing, and DFT relaxed the lowest that it found, with the ceramic's lower half held and the film's outer layers rigid. There is no dipole correction. The search had left different reconstructions on the slab's top and its underside, and the film was laid on each. The first is the top's, and the second is the underside's, copied to the top. The work is counted from the more stable interface, which is the second, to the lower of the two bare slabs and of the two free films. The structures, the distances and the work before the sides relax are that interface's. The ceramic's surface energy is that of a slab with the lower of those two reconstructions on both sides, by r²SCAN+rVV10, with its own PAW datasets and a smooth cutoff centred on 540 eV. Each material's crystal, the ceramic's surface energy and the metal's were calculated once beforehand, and aren't among this design's timed runs. The crystals are from the DFT code, and a surface energy whose method isn't given above is from the DFT code.", "check_against_measurements": {"summary": "The work of adhesion was compared with published wetting, mostly read at second hand (Harding 1970, Ogino 1973, Li 1992, Gladkikh 2015, and others). Nearly all is of liquid drops, whose works were divided by 0.78, the median ratio of the liquids' measured tensions to the calculated surface energies. On 46 pairs, changes were 0.73 J/m² off, against 0.84 for predicting none, but changes of substrate alone were no better than predicting none, and Fe, Co and Ni on silica came out about 1 J/m² too low. So the least change is supported only for a change of metal. A single contact angle, fitted to all pairs, does better, at 0.60. Pairs that reacted in the laboratory were left out, though some are allowed here, such as Ti on MgO. The angle was not scored, and the height and the barrier are unchecked. Three pairs that were found later, on Y₂O₃ and BaTiO₃, were missed by 0.4 to 0.6 J/m², and leave those figures nearly as they are. Only 16 of the listed crystals were compared, so the rest are unchecked, as are films of Sb, Bi and compounds.", "properties": {"work of adhesion": {"bar": "missed, with an error in a change of 0.73 J/m² where at most 0.45 was allowed, and 73% of signs right where 80% were needed", "least_change_taken_as_resolved": "0.8 J/m²"}}, "failed": {"a work of adhesion's change between two substrates": "an error in a change of 0.68 J/m², against a bar of 0.45 and 0.60 for predicting no change"}}, "warnings": ["The film is perfectly ordered, and none of its elements is let gather at a face. Its contact angle is only formal."], "caution": "Some of these results are doubtful; see the notes after them.", "work_of_adhesion_J_per_m2": 0.99, "work_to_part_J_per_m2": 0.99, "work_to_part_before_sides_relax_J_per_m2": 2.39, "work_to_part_by_PET_MAD_J_per_m2": null, "given_back_as_sides_relax_J_per_m2": {"film": 0.27, "ceramic": 1.13}, "contact_angle_degrees": 129, "metal_surface_energy_J_per_m2": 2.7, "ceramic_surface_energy_mean_of_both_faces_J_per_m2": 1.15, "first_layer_above_highest_ceramic_atom_angstrom": 2.19, "first_layer_to_nearest_ceramic_atom": {"Al–O": {"least_angstrom": 2.01, "mean_angstrom": 3.1, "film_atoms": 8, "film_atoms_near_the_least": 1, "near_means_within_angstrom": 0.35}, "Al–Al": {"least_angstrom": 2.84, "mean_angstrom": 3.25, "film_atoms": 8, "film_atoms_near_the_least": 5, "near_means_within_angstrom": 0.35}, "Al–Li": {"least_angstrom": 2.77, "mean_angstrom": 3.17, "film_atoms": 8, "film_atoms_near_the_least": 3, "near_means_within_angstrom": 0.35}, "Ru–O": {"least_angstrom": 2.07, "mean_angstrom": 2.62, "film_atoms": 8, "film_atoms_near_the_least": 5, "near_means_within_angstrom": 0.35}, "Ru–Al": {"least_angstrom": 2.47, "mean_angstrom": 2.9, "film_atoms": 8, "film_atoms_near_the_least": 4, "near_means_within_angstrom": 0.35}, "Ru–Li": {"least_angstrom": 2.91, "mean_angstrom": 3.36, "film_atoms": 8, "film_atoms_near_the_least": 4, "near_means_within_angstrom": 0.35}}, "in_the_top_angstrom_of_a_cell_of_the_bare_face": "4 O, 2 Li and 2 Al, for the reconstruction under the film", "area_angstrom2": 96.2, "film_principal_strains": [0.028, -0.0671], "angle_as_laid_between_film_shortest_in_plane_bond_and_face_shortest_repeat_degrees": 0.0, "k_mesh": [5, 2, 1], "electron_barrier_with_HSE06_edges_eV": 2.97, "ceramic_HSE06_gap_on_its_mesh_eV": 6.6, "barrier_range_over_the_middle_atoms_eV": 0.59, "barrier_definition": "The bulk's HSE06 conduction edge, lined up on the electrostatic potential at the slab's middle atoms, less the slab's r²SCAN+rVV10 Fermi level. The range is the span of those atoms' line-ups. That span is between single sites of a thin, relaxed slab, and isn't the mean's error. In 173 test designs the innermost atoms alone moved the mean by at most about 0.25 eV.", "crystals": ["LiAlO₂ is indexed in P41212, with a = 5.143 Å, c = 6.233 Å, as DFT relaxed it. It started from the Crystallography Open Database's entry 4002659, which PET-MAD relaxed first.", "RuAl is indexed in Pm-3m, with a = 2.977 Å, as DFT relaxed it. It started from the Crystallography Open Database's entry 1527371, which PET-MAD relaxed first."], "structure_relaxed_by_PET_MAD": {"cell_angstrom": [[5.143, 0.0, 0.0], [0.0, 18.699, 0.0], [0.0, 0.0, 28.086]], "elements": ["O", "O", "O", "Al", "Al", "Al", "Li", "Li", "Li", "O", "O", "O", "O", "O", "O", "Li", "Li", "Li", "Al", "Al", "Al", "O", "O", "O", "O", "O", "O", "Al", "Al", "Al", "Li", "Li", "Li", "O", "O", "O", "O", "O", "O", "Li", "Li", "Li", "Al", "Al", "Al", "O", "O", "O", "O", "O", "O", "Al", "Al", "Al", "Li", "Li", "Li", "O", "O", "O", "O", "O", "O", "Li", "Li", "Li", "Al", "Al", "Al", "O", "O", "O", "O", "O", "O", "Al", "Al", "Al", "Li", "Li", "Li", "O", "O", "O", "O", "O", "O", "Li", "Li", "Li", "Al", "Al", "Al", "O", "O", "O", "Al", "Al", "Al", "Al", "Al", "Al", "Al", "Al", "Ru", "Ru", "Ru", "Ru", "Ru", "Ru", "Ru", "Ru", "Al", "Al", "Al", "Al", "Al", "Al", "Al", "Al", "Ru", "Ru", "Ru", "Ru", "Ru", "Ru", "Ru", "Ru", "Al", "Al", "Al", "Al", "Al", "Al", "Al", "Al", "Ru", "Ru", "Ru", "Ru", "Ru", "Ru", "Ru", "Ru", "Al", "Al", "Al", "Al", "Al", "Al", "Al", "Al", "Ru", "Ru", "Ru", "Ru", "Ru", "Ru", "Ru", "Ru"], "positions_angstrom": [[3.556, 4.711, 5.5], [3.556, 10.944, 5.5], [3.556, 17.177, 5.5], [1.791, 1.472, 5.856], [1.791, 7.705, 5.856], [1.791, 13.938, 5.856], [1.772, 4.626, 5.553], [1.772, 10.859, 5.553], [1.772, 17.092, 5.553], [3.462, 1.396, 5.662], [3.462, 7.628, 5.662], [3.462, 13.862, 5.662], [0.86, 0.061, 5.994], [0.86, 6.294, 5.994], [0.86, 12.527, 5.994], [4.214, 3.12, 5.992], [4.214, 9.353, 5.992], [4.214, 15.586, 5.992], [4.23, 18.577, 6.153], [4.23, 6.111, 6.153], [4.23, 12.344, 6.153], [1.057, 2.955, 6.252], [1.057, 9.188, 6.252], [1.057, 15.421, 6.252], [4.117, 6.112, 7.959], [4.117, 12.345, 7.959], [4.117, 18.578, 7.959], [0.855, 3.137, 8.02], [0.855, 9.37, 8.02], [0.855, 15.603, 8.02], [0.889, 18.656, 8.099], [0.889, 6.19, 8.099], [0.889, 12.423, 8.099], [4.273, 3.225, 8.186], [4.273, 9.458, 8.186], [4.273, 15.691, 8.186], [1.718, 4.545, 8.563], [1.718, 10.778, 8.563], [1.718, 17.011, 8.563], [3.53, 1.558, 8.671], [3.53, 7.791, 8.671], [3.53, 14.024, 8.671], [3.472, 4.675, 8.729], [3.472, 10.908, 8.729], [3.472, 17.141, 8.729], [1.504, 1.688, 8.777], [1.504, 7.921, 8.777], [1.504, 14.154, 8.777], [3.65, 4.779, 10.494], [3.632, 11.025, 10.497], [3.611, 17.264, 10.477], [1.678, 1.516, 10.54], [1.667, 7.78, 10.554], [1.667, 14.031, 10.543], [1.674, 4.626, 10.709], [1.635, 10.897, 10.696], [1.629, 17.115, 10.585], [3.43, 1.429, 10.716], [3.416, 7.655, 10.787], [3.415, 13.897, 10.698], [0.855, 0.078, 11.097], [0.873, 6.323, 11.077], [0.844, 12.605, 11.124], [4.282, 3.09, 11.099], [4.214, 9.351, 11.186], [4.17, 15.592, 11.192], [4.247, -0.024, 11.273], [4.279, 6.201, 11.303], [4.241, 12.468, 11.283], [1.026, 2.89, 11.413], [1.0, 9.169, 11.417], [1.074, 15.456, 11.389], [4.219, 6.056, 13.059], [4.056, 12.402, 13.035], [4.077, 18.543, 13.013], [1.096, 2.975, 13.203], [0.915, 9.328, 13.206], [0.787, 15.582, 13.143], [0.917, -0.021, 13.179], [1.066, 6.171, 13.196], [0.892, 12.523, 13.251], [4.54, 3.169, 13.668], [4.321, 9.541, 13.552], [4.166, 15.741, 13.146], [1.976, 4.458, 13.484], [1.755, 10.826, 13.575], [1.634, 17.019, 13.832], [3.556, 1.504, 13.736], [3.432, 7.751, 13.664], [3.31, 14.066, 13.616], [3.64, 4.674, 13.97], [3.444, 11.05, 13.964], [3.445, 17.166, 13.902], [1.721, 1.491, 13.906], [1.557, 7.864, 13.924], [1.392, 14.205, 14.018], [3.322, 14.753, 16.344], [5.096, 12.387, 16.328], [4.44, 19.452, 16.304], [6.471, 17.089, 15.855], [2.433, 21.832, 16.349], [3.906, 26.435, 16.38], [5.678, 24.144, 16.326], [7.082, 28.77, 16.31], [5.902, 14.645, 16.047], [2.572, 12.418, 16.177], [6.982, 19.554, 15.951], [3.904, 17.098, 16.315], [4.961, 21.832, 16.052], [6.48, 26.436, 15.989], [3.106, 24.171, 16.274], [4.526, 28.731, 16.055], [4.872, 15.894, 18.376], [6.734, 13.605, 18.337], [6.038, 20.606, 18.275], [2.831, 18.292, 18.34], [4.123, 22.93, 18.34], [5.471, 27.605, 18.319], [7.322, 25.308, 18.392], [3.523, 29.942, 18.314], [4.172, 13.579, 18.368], [6.087, 29.943, 18.346], [5.465, 18.256, 18.306], [7.388, 15.95, 18.304], [3.474, 20.606, 18.344], [4.785, 25.277, 18.382], [6.674, 22.95, 18.367], [2.888, 27.616, 18.354], [3.188, 14.762, 20.481], [5.116, 12.424, 20.481], [4.474, 19.436, 20.481], [6.402, 17.099, 20.481], [2.545, 21.774, 20.481], [3.831, 26.449, 20.481], [5.759, 24.111, 20.481], [7.045, 28.786, 20.481], [5.759, 14.762, 20.481], [2.545, 12.424, 20.481], [7.045, 19.436, 20.481], [3.831, 17.099, 20.481], [5.116, 21.774, 20.481], [6.402, 26.449, 20.481], [3.188, 24.111, 20.481], [4.474, 28.786, 20.481], [4.795, 15.93, 22.586], [6.723, 13.593, 22.586], [6.08, 20.605, 22.586], [2.866, 18.268, 22.586], [4.152, 22.943, 22.586], [5.438, 27.617, 22.586], [7.366, 25.28, 22.586], [3.509, 29.955, 22.586], [4.152, 13.593, 22.586], [6.081, 29.955, 22.586], [5.438, 18.268, 22.586], [7.366, 15.93, 22.586], [3.509, 20.605, 22.586], [4.795, 25.28, 22.586], [6.723, 22.942, 22.586], [2.866, 27.617, 22.586]]}, "structure_relaxed_by_DFT": {"cell_angstrom": [[5.143, 0.0, 0.0], [0.0, 18.699, 0.0], [0.0, 0.0, 28.086]], "elements": ["O", "O", "O", "Al", "Al", "Al", "Li", "Li", "Li", "O", "O", "O", "O", "O", "O", "Li", "Li", "Li", "Al", "Al", "Al", "O", "O", "O", "O", "O", "O", "Al", "Al", "Al", "Li", "Li", "Li", "O", "O", "O", "O", "O", "O", "Li", "Li", "Li", "Al", "Al", "Al", "O", "O", "O", "O", "O", "O", "Al", "Al", "Al", "Li", "Li", "Li", "O", "O", "O", "O", "O", "O", "Li", "Li", "Li", "Al", "Al", "Al", "O", "O", "O", "O", "O", "O", "Al", "Al", "Al", "Li", "Li", "Li", "O", "O", "O", "O", "O", "O", "Li", "Li", "Li", "Al", "Al", "Al", "O", "O", "O", "Al", "Al", "Al", "Al", "Al", "Al", "Al", "Al", "Ru", "Ru", "Ru", "Ru", "Ru", "Ru", "Ru", "Ru", "Al", "Al", "Al", "Al", "Al", "Al", "Al", "Al", "Ru", "Ru", "Ru", "Ru", "Ru", "Ru", "Ru", "Ru", "Al", "Al", "Al", "Al", "Al", "Al", "Al", "Al", "Ru", "Ru", "Ru", "Ru", "Ru", "Ru", "Ru", "Ru", "Al", "Al", "Al", "Al", "Al", "Al", "Al", "Al", "Ru", "Ru", "Ru", "Ru", "Ru", "Ru", "Ru", "Ru"], "positions_angstrom": [[3.556, 4.711, 5.5], [3.556, 10.944, 5.5], [3.556, 17.177, 5.5], [1.791, 1.472, 5.856], [1.791, 7.705, 5.856], [1.791, 13.938, 5.856], [1.772, 4.626, 5.553], [1.772, 10.859, 5.553], [1.772, 17.092, 5.553], [3.462, 1.396, 5.662], [3.462, 7.628, 5.662], [3.462, 13.862, 5.662], [0.86, 0.061, 5.994], [0.86, 6.294, 5.994], [0.86, 12.527, 5.994], [4.214, 3.12, 5.992], [4.214, 9.353, 5.992], [4.214, 15.586, 5.992], [4.23, 18.577, 6.153], [4.23, 6.111, 6.153], [4.23, 12.344, 6.153], [1.057, 2.955, 6.252], [1.057, 9.188, 6.252], [1.057, 15.421, 6.252], [4.117, 6.112, 7.959], [4.117, 12.345, 7.959], [4.117, 18.578, 7.959], [0.855, 3.137, 8.02], [0.855, 9.37, 8.02], [0.855, 15.603, 8.02], [0.889, 18.656, 8.099], [0.889, 6.19, 8.099], [0.889, 12.423, 8.099], [4.273, 3.225, 8.186], [4.273, 9.458, 8.186], [4.273, 15.691, 8.186], [1.718, 4.545, 8.563], [1.718, 10.778, 8.563], [1.718, 17.011, 8.563], [3.53, 1.558, 8.671], [3.53, 7.791, 8.671], [3.53, 14.024, 8.671], [3.472, 4.675, 8.729], [3.472, 10.908, 8.729], [3.472, 17.141, 8.729], [1.504, 1.688, 8.777], [1.504, 7.921, 8.777], [1.504, 14.154, 8.777], [3.647, 4.776, 10.496], [3.635, 11.022, 10.496], [3.608, 17.258, 10.478], [1.667, 1.497, 10.533], [1.658, 7.766, 10.544], [1.679, 14.029, 10.534], [1.701, 4.611, 10.811], [1.663, 10.899, 10.758], [1.639, 17.105, 10.584], [3.419, 1.415, 10.722], [3.408, 7.648, 10.774], [3.425, 13.894, 10.69], [0.858, 0.052, 11.089], [0.87, 6.314, 11.073], [0.854, 12.605, 11.108], [4.27, 3.079, 11.037], [4.23, 9.33, 11.056], [4.189, 15.593, 11.183], [4.248, -0.036, 11.281], [4.276, 6.197, 11.303], [4.254, 12.466, 11.27], [0.971, 2.854, 11.388], [0.957, 9.154, 11.376], [1.096, 15.454, 11.376], [4.232, 6.076, 13.059], [4.089, 12.406, 13.023], [4.108, 18.539, 13.023], [1.094, 2.98, 13.167], [0.924, 9.358, 13.152], [0.823, 15.568, 13.126], [0.972, -0.021, 13.146], [1.083, 6.177, 13.162], [0.913, 12.525, 13.204], [4.575, 3.214, 13.745], [4.376, 9.586, 13.646], [4.206, 15.737, 13.121], [2.009, 4.453, 13.3], [1.8, 10.838, 13.392], [1.672, 17.0, 13.82], [3.582, 1.52, 13.712], [3.472, 7.778, 13.658], [3.335, 14.084, 13.542], [3.602, 4.71, 13.97], [3.428, 11.075, 13.941], [3.505, 17.151, 13.928], [1.745, 1.513, 13.881], [1.586, 7.908, 13.869], [1.441, 14.188, 13.996], [3.344, 14.775, 16.339], [5.012, 12.41, 16.343], [4.454, 19.47, 16.297], [6.51, 17.09, 15.803], [2.41, 21.856, 16.342], [3.989, 26.439, 16.378], [5.629, 24.15, 16.318], [7.118, 28.766, 16.338], [5.893, 14.659, 16.06], [2.491, 12.454, 16.145], [7.017, 19.554, 15.971], [3.927, 17.121, 16.366], [4.949, 21.838, 16.035], [6.586, 26.376, 15.925], [3.073, 24.196, 16.316], [4.573, 28.732, 16.011], [4.872, 15.886, 18.417], [6.719, 13.612, 18.334], [6.044, 20.618, 18.273], [2.814, 18.319, 18.379], [4.141, 22.93, 18.364], [5.507, 27.608, 18.306], [7.331, 25.33, 18.443], [3.496, 29.966, 18.311], [4.147, 13.593, 18.373], [6.065, 29.952, 18.343], [5.452, 18.26, 18.287], [7.38, 15.966, 18.286], [3.482, 20.62, 18.336], [4.8, 25.282, 18.383], [6.683, 22.97, 18.358], [2.924, 27.623, 18.341], [3.187, 14.774, 20.468], [5.115, 12.437, 20.468], [4.472, 19.449, 20.468], [6.401, 17.111, 20.468], [2.544, 21.786, 20.468], [3.829, 26.461, 20.468], [5.758, 24.124, 20.468], [7.044, 28.798, 20.468], [5.758, 14.774, 20.468], [2.544, 12.437, 20.468], [7.044, 19.449, 20.468], [3.83, 17.111, 20.468], [5.115, 21.786, 20.468], [6.401, 26.461, 20.468], [3.187, 24.124, 20.468], [4.472, 28.798, 20.468], [4.794, 15.943, 22.573], [6.722, 13.605, 22.573], [6.079, 20.618, 22.573], [2.865, 18.28, 22.573], [4.151, 22.955, 22.573], [5.436, 27.63, 22.573], [7.365, 25.292, 22.573], [3.508, 29.967, 22.573], [4.151, 13.605, 22.573], [6.079, 29.967, 22.573], [5.437, 18.28, 22.573], [7.365, 15.943, 22.573], [3.508, 20.617, 22.573], [4.794, 25.292, 22.573], [6.722, 22.955, 22.573], [2.865, 27.63, 22.573]]}, "notes_on_the_results": {"warnings": ["The ceramic's top, from which the height is taken, is at its highest O, and 0.27 Å above the bare face's. Of the atoms in its outer 1 Å, 6 of 12 O have risen by 0.14 to 0.49 Å, 3 of 6 Al have risen by 0.57 to 0.61 Å, 3 of 12 O have sunk by 0.13 to 0.27 Å and 3 of 6 Li have sunk by 0.13 to 0.16 Å. The rest have kept their heights within 0.1 Å.", "The film lies on a reconstruction that, when bare, is 0.44 J/m² above the other. The work to part assumes that the face has time to rebuild as it's bared, and would be 1.43 J/m² if it hadn't. A film that is laid cold may stay on the lower reconstruction, where it takes 0.58 J/m² to part.", "The face's reconstructions come from short searches, so the film or the bare face may prefer yet another."], "why_null": "work_to_part_by_PET_MAD_J_per_m2 wasn't calculated for the slabs that give the work to part."}, "run_times": ["search of a film's placings with PET-MAD (160 atoms): 211 s on 16 vCPUs (AMD EPYC).", "r²SCAN+rVV10 relaxation of a slab, 5 runs (64 to 160 atoms): 115 to 463 s each on 16 vCPUs (AMD EPYC, Intel Xeon).", "r²SCAN+rVV10 single point of a bare slab, 2 runs (96 atoms): 72 to 88 s each on 16 vCPUs (Intel Xeon).", "r²SCAN+rVV10 single point of a bare film in the DFT code, 2 runs (64 atoms): 37 to 52 s each on 16 vCPUs (AMD EPYC, Intel Xeon).", "r²SCAN+rVV10 single point of a joined cell, 2 runs (160 atoms): 108 to 121 s each on 16 vCPUs (Intel Xeon).", "r²SCAN+rVV10 single point of a crystal (16 atoms): 6 s on 16 vCPUs (Intel Xeon).", "HSE06 single point of a crystal (16 atoms): 14 s on 16 vCPUs (Intel Xeon).", "search of a film's placings with PET-MAD (160 atoms): 157 s on 16 vCPUs (AMD EPYC).", "r²SCAN+rVV10 relaxation of a joined cell (160 atoms): 1,774 s on 16 vCPUs (Intel Xeon).", "r²SCAN+rVV10 relaxation of a bare slab, 2 runs (96 atoms): 234 to 485 s each on 16 vCPUs (Intel Xeon).", "r²SCAN+rVV10 relaxation of a bare film in the DFT code, 2 runs (64 atoms): 199 to 294 s each on 16 vCPUs (AMD EPYC, Intel Xeon)."]}